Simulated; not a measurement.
{"step": "CF2CO* → CF2* + CO*", "face": "Ir(211)", "about": "Part of a network of reactions for the thermal atomic layer deposition of Ir on itself. The slab was cut from the crystal at rev-vdW-DF2's lattice (a = 3.859 Å), and is 8.5 Å thick, with its lowest 50% of atoms held. It has (111) terraces three atoms wide, between (100) steps. In rev-vdW-DF2's tests of this slab with Cl, CO and an adatom, a finer k-mesh than the energies' moved an energy of adsorption by up to 0.008 eV (0.4%), a wider cell (where the site was the same) by 0.009 eV (0.5%), and more held layers by 0.02 eV (1.2%), where the percentages are of those energies' mean size.", "method": "Plane-wave PAW DFT in our DFT code. rev-vdW-DF2 made the structures and vibrations, from starts that learned potentials proposed, and r²SCAN+rVV10, optB88-vdW and RPBE are single points on those structures. optB88-vdW is close kin to rev-vdW-DF2, so their agreement shows little, and RPBE has no dispersion, so it binds large fragments too weakly. A star marks what is adsorbed. Each fragment is alone in its cell on a clean face, where a film that grows is crowded and rough. Energies are electronic, with no zero-point energy unless they say so. The slab is Ir72, with its lowest 36 atoms held, in a cell of 1.09 nm² by 25 Å, with a dipole correction. Its k-mesh is 2×2 shifted for structures and 3×3 shifted for energies, which are extrapolated from a Gaussian smearing of 0.2 eV. Each energy had a search for lower electronic states. rev-vdW-DF2's also tested for a magnet, and the other methods have spin only where it found one. Wavenumbers are with the slab held still, so by the reduced mass the stretch of a bond to one of its atoms is too low, by up to about half where that atom is much the lighter. Reactants and products are each at their lowest found, and apart, from runs that aren't among those timed here. Free molecules and solids were relaxed in rev-vdW-DF2 too, in cells and meshes of their own, and each method has one cutoff for them and the slab. Atoms count as bonded within 1.22 times the sum of their covalent radii plus 0.1 Å, and hollows of different stacking aren't told apart.", "search": "The learned potential PET-MAD began 18 scans and 40 guesses with the bonds half made, and refined the lowest, which it also tried at 24 other places. Another learned potential climbed from 32 copies of the lowest tops. DFT tried 2 of the lowest paths, and a lower one may exist. Moves between sites and conformers are taken to be faster than the step. One calculator jumped between all these structures, which is the likely cause of any warning on its trajectory's energy.", "known_errors": ["Against 15 barriers of small molecules on Ru, Rh, Ir and NiAl, derived from measurements (three are those of functionals that match molecular beams, one of them RPBE), the mean absolute error was 0.41 eV (46% of the mean size) in rev-vdW-DF2, 0.50 (55%) in r²SCAN+rVV10, 0.35 (39%) in optB88-vdW and 0.16 (18%) in RPBE. On average rev-vdW-DF2 put the 7 from the gas 0.56 eV (77%) too low, the 5 splittings on the surface 0.29 eV (31%) too low and the 3 recombinations 0.28 eV (22%) too high. In rev-vdW-DF2, 29 differences between them of over 0.2 eV (0.87 on average) were 58% off, and 86% had the right sign. So rev-vdW-DF2 missed our pass mark (0.2 eV and 25%, with differences under 50% off and 85% right in sign). RPBE met it. Trends between faces are barely tested. No measured case had a halogen, a precursor or a large ligand, or was on Mo or a silicide.", "A random 162 steps were searched again on PET-MAD alone, about three times as hard and from another seed. In rev-vdW-DF2 its top was over 0.1 eV lower (about 14% of a typical barrier) in 24, and that much higher in 11. Only 10 of the lower ones were converged saddles that lead to the products, and those were at most 0.5 eV lower.", "As a test of the program alone, VASP made r²SCAN+rVV10 single points on the same structures for 1099 steps of smaller fragments without spin. Its barriers differed from our DFT code's by a mean 0.004 eV (0.6% of their mean size), and by at most 0.03."], "outcome": "The top is a saddle that was converged on DFT's forces, with a negative curvature along its mode. DFT relaxations from its two sides gave the structures before and after it. Those could stop at 0.05 eV/Å, so either may be a shelf and no true minimum.", "top_above_the_reactants_eV": {"rev-vdW-DF2": 0.18, "r²SCAN+rVV10": 0.35, "optB88-vdW": 0.07, "RPBE": -0.42, "range": "0.77 eV, 302% of their mean size (0.28 eV without RPBE)"}, "top_above_the_free_molecule_eV": {"rev-vdW-DF2": -3.23, "r²SCAN+rVV10": -3.65, "optB88-vdW": -3.21, "RPBE": -2.54, "range": "1.11 eV, 35% of their mean size (0.44 eV without RPBE)", "signs": "agree"}, "reaction_energy_eV": {"rev-vdW-DF2": -1.67, "r²SCAN+rVV10": -1.66, "optB88-vdW": -1.76, "RPBE": -2.33, "range": "0.67 eV, 36% of their mean size (0.10 eV without RPBE)", "signs": "agree"}, "rates": {"about": "By transition-state theory, at kT/h over the highest in free energy of the top and the two sides, with no tunnelling, diffusion or count of equivalent paths. Where two fragments meet, a constant is per site, and is to be multiplied by both coverages. The adsorbate's atoms vibrate harmonically on a rigid slab, with imaginary modes and those under 50 cm⁻¹ raised to that, which understates the entropy of what is loosely bound.", "°C": [200, 300, 400], "forward": {"rev-vdW-DF2_zero_point_change_to_the_top_eV": -0.06, "rev-vdW-DF2_prefactor_over_the_top_at_300_°C_per_s": "2.8e+14", "log10_rate_constant_per_s": {"rev-vdW-DF2": [13.0, 13.1, 13.1], "r²SCAN+rVV10": [11.3, 11.9, 12.4], "optB88-vdW": [13.0, 13.1, 13.1], "RPBE": [13.0, 13.1, 13.1], "range": [1.7, 1.2, 0.7], "range_without_RPBE": [1.7, 1.2, 0.7]}}, "backward": {"rev-vdW-DF2_zero_point_change_to_the_top_eV": -0.02, "rev-vdW-DF2_prefactor_over_the_top_at_300_°C_per_s": "3.2e+12", "log10_rate_constant_per_s": {"rev-vdW-DF2": [-7.0, -3.9, -1.7], "r²SCAN+rVV10": [-8.7, -5.0, -2.4], "optB88-vdW": [-8.1, -4.7, -2.4], "RPBE": [-14.1, -9.7, -6.6], "range": [7.1, 5.8, 4.9], "range_without_RPBE": [1.7, 1.1, 0.7]}}, "from_the_gas": {"about": "Of an ideal gas that is trapped at every collision, and then either leaves or takes this step, on 15 sites a nm².", "collisions_per_site_and_s_at_10_Pa": [9100.0, 8300.0, 7700.0], "log10_chance_per_collision": {"rev-vdW-DF2": [0.0, 0.0, 0.0], "r²SCAN+rVV10": [0.0, 0.0, 0.0], "optB88-vdW": [0.0, 0.0, 0.0], "RPBE": [0.0, 0.0, 0.0], "range": [0.0, 0.0, 0.0], "range_without_RPBE": [0.0, 0.0, 0.0]}}}, "in_rev-vdW-DF2": {"apart": {"CF2CO*": "O to 2 Ir; C to 2 Ir; C to 1 Ir", "CO*": "C to 1 Ir", "CF2*": "C to 2 Ir"}, "along_the_path": {"before": {"eV_against_the_top_on_the_structures_mesh": -0.11, "parting_C2–C3_Å": 1.57, "bonded": "C to 1 Ir (×2)"}, "top": {"eV_against_the_top_on_the_structures_mesh": 0.0, "parting_C2–C3_Å": 1.8, "bonded": "C to 1 Ir (×2)"}, "after": {"eV_against_the_top_on_the_structures_mesh": -1.82, "parting_C2–C3_Å": 4.09, "bonded": "C to 1 Ir; C to 2 Ir"}}, "at_the_top": {"bonds_to_the_slab_Å": {"C2–Ir(s)": [1.97], "C3–Ir(s)": [2.02]}, "own_bonds_Å": {"O1–C2": 1.18, "C2–C3": 1.8, "C3–F4": 1.35, "C3–F5": 1.36}, "bader_charge_e": -0.34, "bader_charges_e": {"O1": -1.04, "C2": 0.88, "C3": 1.06, "F4": -0.61, "F5": -0.62}, "work_function_eV": {"clean": 5.53, "with_it": 6.0}, "d_band_centre_of_the_bonded_atoms_when_clean_eV": -1.9, "largest_move_of_a_slab_atom_Å": 0.08, "wavenumbers_cm-1": "520i 26 34 77 176 239 243 252 351 485 560 661 1014 1042 1778", "structure_Å": "O1 0.00 0.00 2.60; C2 -0.79 -0.35 1.79; C3 -2.49 0.21 2.00; F4 -2.42 1.29 2.81; F5 -3.08 -0.78 2.72; Ir(s) -0.90 -1.25 0.04; Ir(s) -3.04 0.49 0.08"}}, "notes": ["No barrier was sought between the gas and its adsorbed state.", "In RPBE the top lies below the reactants or the products, so the barrier is only the rise to the higher of those."], "run_times": ["a search for a fragment's poses with the learned potential PET-MAD (77 atoms): 485 s on 16 vCPUs (Intel Xeon).", "a search for a step's saddles with the learned potential PET-MAD (77 atoms): 1,013 s on 16 vCPUs (Intel Xeon).", "rev-vdW-DF2 search for a saddle and its ends in our DFT code, with the learned potential PET-MAD choosing the steps, 2 runs (77 atoms): 738 to 1,225 s each on 16 vCPUs (Intel Xeon).", "rev-vdW-DF2 relaxation of a slab in our DFT code (72 atoms): 37 s on 16 vCPUs (AMD EPYC).", "rev-vdW-DF2 single point on a slab in our DFT code, with a search for lower electronic states, 3 runs (72 to 77 atoms): 23 to 503 s each on 16 vCPUs (AMD EPYC).", "r²SCAN+rVV10 single point on a slab in our DFT code, with a search for lower electronic states, 2 runs (72 to 77 atoms): 120 to 159 s each on 16 vCPUs (AMD EPYC).", "optB88-vdW single point on a slab in our DFT code, with a search for lower electronic states, 2 runs (72 to 77 atoms): 48 to 151 s each on 16 vCPUs (AMD EPYC, Intel Xeon).", "RPBE single point on a slab in our DFT code, with a search for lower electronic states, 2 runs (72 to 77 atoms): 37 to 53 s each on 16 vCPUs (AMD EPYC).", "searches for saddles and their ends with a learned potential, and not DFT (77 atoms): 23 s on one shared H100.", "rev-vdW-DF2 force constants of an adsorbate by finite differences in our DFT code (77 atoms): 824 s on 16 vCPUs (AMD EPYC)."]}